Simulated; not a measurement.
{"formula": "Nb3WSe2S6", "space_group": "Imm2", "property": "orbital make-up of the electronic states", "method": {"name": "r²SCAN+rVV10, with Löwdin's projections of the states", "program": "our DFT code", "known_error": "In our tests on 61 crystals, our DFT code and VASP agreed within 0.05 eV on a centre and 1 point on a share nine times in ten, but another choice of orbitals often changes a share by 10 to 60% of itself, and typically moves a centre by 0.1 eV, or by 0.3 for an early metal's d and 0.7 for a metal's p."}, "notes": ["Our DFT code projects the states on free atoms' orbitals, made orthogonal by Löwdin's method, and our own script averages over energy, so counts and shares are approximate.", "A shell's centre is the mean energy of the middle 80% of its filled states, over all its element's atoms, and its marks are the means around their 10% and 90% points. Its count includes its share of the bonds, so a formally empty shell has one too.", "Energies are from the Fermi level, and states are counted down to −17 eV. A shell may have gaps between its marks, so its centre is a mean and needn't be a level. Weight in a distant band can pull a mark far out, and the centre too.", "Densities of states are of both spins, and are converged to about 5%, except beside narrow peaks and in dips. Those at the Fermi level are averaged over about 0.1 eV, so beside a steep edge they take in its tail.", "The rest of the states lies in shells that aren't named, such as most elements' outer s, or in no orbital, as between the atoms. Most metals' empty p shells aren't projected on, so their neighbours' counts and shares take in part of that weight.", "These states are calculated without spin–orbit coupling, which would split Se 4p and W 5d.", "The remaining notes are on the crystal's structure and ground state.", "r²SCAN+rVV10 can give a metal moments that are too large, or that the real one lacks, and can choose the wrong order."], "caution": "The crystal's structure or ground state is in some doubt; see the notes after the results.", "values": {"filled_shells": {"Nb 4d": {"electrons_per_atom": 4.1, "centre_eV": null, "lower_mark_eV": null, "upper_mark_eV": -0.5}, "W 5d": {"electrons_per_atom": 4.8, "centre_eV": null, "lower_mark_eV": null, "upper_mark_eV": -0.4}, "Se 4p": {"electrons_per_atom": 4.2, "centre_eV": -2.87, "lower_mark_eV": -5.2, "upper_mark_eV": -1.1}, "S 3p": {"electrons_per_atom": 4.4, "centre_eV": -3.34, "lower_mark_eV": -5.4, "upper_mark_eV": -1.3}}, "states_at_the_fermi_level_per_eV_per_atom": 0.3, "mean_states_per_eV_per_atom_in_ranges_from_the_fermi_level": {"−1.5 to 0 eV": 0.53, "−0.3 to 0 eV": 0.31, "0 to 0.3 eV": 0.43, "0 to 1.5 eV": 0.17}, "shares_at_the_fermi_level_percent": {"Nb 4d": 56, "S 3p": 18, "W 5d": 17, "Se 4p": 5, "the rest": 5}, "states_at_the_fermi_level_per_eV_per_atom_of_its_element": {"Nb 4d": 0.68, "W 5d": 0.6, "Se 4p": 0.09, "S 3p": 0.11}}, "structure": {"cell": {"a": 3.333, "b": 24.725, "c": 5.774}, "sites": [["Nb", "2a", 0, 0, 0], ["Nb", "4d", 0, 0.2498, -0.0036], ["W", "2b", 0, 0.5, 0.9914], ["Se", "4d", 0, 0.1798, 0.3302], ["S", "4d", 0, 0.0609, 0.656], ["S", "4d", 0, 0.3122, 0.3293], ["S", "4d", 0, 0.4378, 0.6675]], "relaxed_in": "r²SCAN+rVV10", "starting_structure": "a calculated one, made by putting other elements into a structure from the Materials Project or the Crystallography Open Database and relaxing it with the learned potential PET-OMat"}, "ground_state": {"method": "r²SCAN+rVV10", "program": "our DFT code", "energy_above_hull_meV_per_atom": 29, "magnetic_order": "ferromagnetic", "kind_of_order_is_decided_in_this_method": false}, "notes_on_the_results": {"notes": ["Part of Nb 4d lies far down, among the s bands, which pull its lower mark down to −9.0 eV, and can pull its centre too, which comes out at −3.11 eV, so neither is given as a value.", "Part of W 5d lies far down, among the s bands, which pull its lower mark down to −8.5 eV, and can pull its centre too, which comes out at −3.16 eV, so neither is given as a value.", "Within 1.5 eV of the Fermi level the density of states, per eV and atom and averaged over about 0.1 eV, is highest (0.79) at −0.60 eV. It stays above half of that from −0.93 to −0.23 eV. Within 1.5 eV of the Fermi level it is lowest (0.007) at the upper end of that range.", "The remaining notes are on the crystal's structure and ground state.", "The magnetic order is undecided, since the lowest states are too close to rank with confidence."]}, "run_times": {"this_property": ["Our DFT code, r²SCAN+rVV10 single point with density of states, 2 runs (12 atoms, 11×11×11 k-mesh, 20×20×20 k-mesh for the density of states, spin-polarised): 9.1 to 10 min each on 16 vCPUs (AMD EPYC)."]}}